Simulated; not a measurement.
{"formula": "Sc3AsTe", "space_group": "P2_1/m", "property": "relaxed structure and formation energy", "method": {"name": "r²SCAN", "program": "dft", "known_error": "On compounds other than oxides and halides in our tests, it missed measured formation enthalpies by 0.06 eV per atom and volumes by 1.6% on average. Its competing phases and elements may have used any of our builds. Put on one zero, their energies agreed within 0.13 meV per atom in nine of ten, but about one magnetic run in fifty ended in another state."}, "notes": ["A learned potential took the relaxation's first steps, and DFT finished it. No distortion of lower symmetry was looked for, except any that an order of spins or orbitals brings, so the crystal may be unstable against one.", "The values with spin–orbit coupling rest on a further run, with no atom moved and the spins started along c. All the others leave it out.", "The hull is built from a list of measured and predicted phases of these elements, in the same method. Most of those were relaxed by a learned potential and then loosely by DFT, which in a few left the potential's cell as it was.", "In our tests the cohesive energies of 22 transition metals missed by 0.4 eV per atom on average, and a compound carries its elements' errors in proportion.", "The states at the Fermi level are averaged over about 0.1 eV.", "A label such as Sc1 counts that element's sites, in the structure's order.", "The formation energy is relative to hcp Sc (ferromagnetic in r²SCAN, unlike the real metal; the moments lower that metal by about 40 meV per Sc atom), black As (not its usual form) and trigonal Te.", "Our list of phases has no other structure of this formula, so none was compared."], "caution": "Some of these results are doubtful; see the notes after them.", "values": {"formation_energy_eV_per_atom": -1.172, "energy_above_hull_meV_per_atom": 66, "cohesive_energy_eV_per_atom": 4.62, "band_gap_eV": 0.0, "states_at_fermi_level_per_eV_per_atom": 0.54, "unenhanced_sommerfeld_coefficient_mJ_per_K2_per_mol_of_atoms": 1.28, "density_g_per_cm3": 4.93, "volume_Å3_per_atom": 22.71, "magnetic_order": "antiferromagnetic", "kind_of_order_is_decided_in_this_method": false, "net_moment_μB_per_formula_unit": 0.0, "formation_energy_with_spin_orbit_eV_per_atom": -1.168, "band_gap_with_spin_orbit_eV": 0.0, "states_at_fermi_level_with_spin_orbit_per_eV_per_atom": 0.54, "dimensions_of_bonding": 3, "is_polar": false, "nearest_neighbours_Å": {"Sc–As": 2.69, "Sc–Te": 2.99}, "neighbours": {"Sc1": "3 As (2 at 2.69 and 1 at 2.72 Å), 2 Te at 3.02 Å and 6 Sc at 3.20 to 3.58 Å", "Sc2": "3 As (2 at 2.69 and 1 at 2.75 Å), 2 Te at 2.99 Å and 7 Sc at 3.20 to 3.72 Å", "Sc3": "1 As at 2.94 Å, 4 Te (2 at 3.01, 1 at 3.21 and 1 at 3.35 Å) and 6 Sc (2 at 3.33, 2 at 3.38 and 2 at 3.40 Å)", "As": "7 Sc at 2.69 to 2.94 Å", "Te": "8 Sc at 2.99 to 3.35 Å"}, "lowest_mixture_of_other_formulas": [{"formula": "Sc2AsTe", "space_group": "P6_3/mmc", "share_of_atoms": 0.8, "formation_energy_eV_per_atom": -1.547, "structure_is_by_analogy": true}, {"formula": "Sc", "share_of_atoms": 0.2}], "energy_above_that_mixture_meV_per_atom": 66}, "structure": {"cell": {"a": 6.461, "b": 3.988, "c": 8.858, "beta": 95.59}, "sites": [["Sc", "2e", 0.0176, 0.25, 0.1686], ["Sc", "2e", 0.5234, 0.25, 0.1706], ["Sc", "2e", 0.6881, 0.25, 0.5846], ["As", "2e", 0.7394, 0.25, 0.9176], ["Te", "2e", 0.2081, 0.25, 0.6515]], "relaxed_in": "r²SCAN", "before_relaxation": {"source": "a calculated one from the Alexandria database", "space_group": "P2_1/m", "cell": {"a": 6.536, "b": 3.986, "c": 8.779, "beta": 96.03}, "sites": [["Sc", "2e", 0.0174, 0.25, 0.1697], ["Sc", "2e", 0.5229, 0.25, 0.1722], ["Sc", "2e", 0.6817, 0.25, 0.5856], ["As", "2e", 0.7398, 0.25, 0.9169], ["Te", "2e", 0.2055, 0.25, 0.6491]]}}, "notes_on_the_results": {"notes": ["Through their 3 As and 2 Te, Sc1 and Sc2 each share a face with 1 Sc, edges with 8 Sc, and corners with 13 Sc (Sc–As/Te–Sc 117 to 163°). Through its 1 As and 4 Te, Sc3 shares edges with 10 Sc, and corners with 14 Sc (Sc–Te/As–Sc 83 to 163°).", "The magnetic order is undecided, since the lowest states are too close to rank with confidence. DFT often gives a metal weak moments that the real one lacks, so this one's may not be real."]}, "run_times": {"relaxation_and_ground_state": ["The learned potential PET-MAD, first guess at the structure, which DFT may not use (10 atoms): 11 s on 4 vCPUs (AMD EPYC).", "r²SCAN single point, 2 runs (10 atoms): 13 s (144 k-points, light settings) and 21 s (48 k-points, spin-polarised) on 4 vCPUs (AMD EPYC).", "r²SCAN single point, 30 runs (spin-polarised): from 10 s (10 atoms, 144 k-points, light settings) to 59 s (20 atoms, 220 k-points) on 16 vCPUs (AMD EPYC), summing to 10 min.", "r²SCAN relaxation (10 atoms, 180 k-points, spin-polarised, 6 steps): 40 s on 16 vCPUs (AMD EPYC).", "r²SCAN single point with band energies (20 atoms, 220 k-points, bands at 159 k-points, spin-polarised): 1.8 min on 16 vCPUs (AMD EPYC).", "r²SCAN single point with density of states (20 atoms, 48 k-points, 384-point k-mesh for the density of states, spin-polarised): 40 s on 16 vCPUs (AMD EPYC).", "r²SCAN+SOC single point with density of states (20 atoms, 48 k-points, 384-point k-mesh for the density of states): 16 min on 16 vCPUs (AMD EPYC).", "Together these used 7.9 vCPU-hours."]}}